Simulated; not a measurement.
{"formula": "ZrPd12Sn3", "space_group": "P4/mmm", "property": "Bader charges", "method": {"name": "r²SCAN, with Bader's analysis of the density", "program": "our DFT code", "known_error": "In our tests on over 100 crystals, our DFT code's and VASP's mean charges of an element differed by 0.01 e in the median, and by about 0.3 e at most, in perchlorates, where our DFT code's match a calculation with all the electrons."}, "notes": ["Sites are numbered by element in the order of the structure's list, and are given only where an element's atoms differ by 0.05 e or more.", "A Bader charge is not an oxidation state: in a salt it's usually smaller, and in an alloy it also counts how the atoms share the space.", "Our own script averages the atoms' charges, and gives any maximum of the density on a bond between two like atoms of a non-metal or metalloid to those atoms.", "Electrons between the atoms, as in an electride, count as an atom's unless the density has a maximum there.", "The values leave out spin–orbit coupling."], "structure": {"cell": {"a": 4.004, "c": 15.985}, "sites": [["Zr", "1a", 0, 0, 0], ["Pd", "1c", 0.5, 0.5, 0], ["Pd", "1d", 0.5, 0.5, 0.5], ["Pd", "2h", 0.5, 0.5, 0.2494], ["Pd", "4i", 0, 0.5, 0.1235], ["Pd", "4i", 0, 0.5, 0.3748], ["Sn", "1b", 0, 0, 0.5], ["Sn", "2g", 0, 0, 0.2513]], "relaxed_in": "r²SCAN", "starting_structure": "a calculated one from the Alexandria database"}, "values": {"mean_charges_e": {"Zr": 1.83, "Pd": -0.37, "Sn": 0.85}, "charges_of_unlike_sites_e": {"Pd1": -0.55, "Pd2": -0.29, "Pd3": -0.3, "Pd4": -0.44, "Pd5": -0.3}, "mean_basin_volumes_Å3": {"Zr": 12.4, "Pd": 16.4, "Sn": 15.6}}, "ground_state": {"method": "r²SCAN", "program": "our DFT code", "energy_above_hull_meV_per_atom": 0, "magnetic_order": "none"}, "run_times": {"this_property": ["Our DFT code, r²SCAN single point with Bader charges (16 atoms, 864 k-points): 30 s on 16 vCPUs (Intel Xeon)."]}}